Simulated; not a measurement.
{"step": "CNC(CH3)NC* → CNC(CH2)NC* + H*", "covered_by": "O*, 10 in the cell, or 9.9 a nm²", "face": "Rh(111)", "about": "Part of a network of reactions for the thermal atomic layer deposition of Rh on itself. The slab was cut from the crystal at rev-vdW-DF2's lattice (a = 3.811 Å), and is 6.6 Å thick, with its lowest 50% of atoms held. In rev-vdW-DF2's tests of this slab with Cl, CO and an adatom, a finer k-mesh than the energies' moved an energy of adsorption by up to 0.01 eV (0.6%), a wider cell (where the site was the same) by 0.04 eV (2.1%), and more held layers by 0.06 eV (3.0%), where the percentages are of those energies' mean size. The clean slab has no moment in rev-vdW-DF2, but r²SCAN+rVV10 has a magnetic state that is 3 meV an atom lower, which isn't used.", "method": "Plane-wave PAW DFT in our DFT code. rev-vdW-DF2 made the structures and vibrations, from starts that learned potentials proposed, and r²SCAN+rVV10, optB88-vdW and RPBE are single points on those structures. optB88-vdW is close kin to rev-vdW-DF2, so their agreement shows little. RPBE has no dispersion, so it binds large fragments too weakly, to the slab and to each other. A star marks what is adsorbed. Energies are electronic, with no zero-point energy unless they say so. PET-MAD ran with D3 dispersion. The slab is Rh64, with its lowest 32 atoms held, in a cell of 1.01 nm² by 25 Å, with a dipole correction. Its k-mesh is 2×2 shifted for structures and 3×3 shifted for energies, which are extrapolated from a Gaussian smearing of 0.2 eV. Each energy had a search for lower electronic states. rev-vdW-DF2's also tested for a magnet, and the other methods have spin only where it found one. In a bond or a structure the slab's atoms are marked (s) and the layer's (l), and z is from the slab's highest atom under the layer alone. Atoms count as bonded within 1.22 times the sum of their covalent radii plus 0.1 Å, and hollows of different stacking aren't told apart. Wavenumbers are with the slab held still, so by the reduced mass the stretch of a bond to one of its atoms is too low, by up to about half where that atom is much the lighter. The layer is held still too, so the stretch of a heavy atom's bond to one of its light atoms can be several times too low. The layer's copies are spectators, and whatever the equation names is added to them. Every structure has that same count, which stay whole on the slab but are arranged anew, and its energy is taken against the layer alone, as its own search arranged it, which needn't be the lowest way. What is added can squeeze the spectators into the rest of a small cell, which can cost more than on a wide face at this coverage. Only a metal atom that is added, bare or in a complex, may bond to spectators, and not if one of its ligands is their like. Any other bond to one counts as another species, and so as another step. Whether such a layer would form, or last at a process's temperature, isn't tested here. Each reactant and product is at its lowest found, in a cell of its own with the whole layer.", "the_layer_alone_in_rev-vdW-DF2": {"copies_by_their_bonds": {"O to 3 Rh": 10}}, "search": "The learned potential PET-MAD began 18 scans and 40 guesses with the bonds half made, tried tops in 64 further arrangements of the spectators, and refined the lowest. DFT tried 3 of its lowest paths, and a lower one may exist. Moves between sites, of the spectators too, are taken to be faster than the step.", "known_errors": ["Against 15 barriers of small molecules on Ru, Rh, Ir and NiAl, derived from measurements (three are those of functionals that match molecular beams, one of them RPBE), the mean absolute error was 0.41 eV (46% of the mean size) in rev-vdW-DF2, 0.50 (55%) in r²SCAN+rVV10, 0.35 (39%) in optB88-vdW and 0.16 (18%) in RPBE. On average rev-vdW-DF2 put the 7 from the gas 0.56 eV (77%) too low, the 5 splittings on the surface 0.29 eV (31%) too low and the 3 recombinations 0.28 eV (22%) too high. In rev-vdW-DF2, 29 differences between them of over 0.2 eV (0.87 on average) were 58% off, and 86% had the right sign. So rev-vdW-DF2 missed our pass mark (0.2 eV and 25%, with differences under 50% off and 85% right in sign). RPBE met it. Trends between faces are barely tested. No measured case had a halogen, a precursor or a large ligand, or was on Mo or a silicide.", "That check is of clean faces. Among spectators only two values were checked, water's binding among O on Ru and CO's barrier to burning among O on Rh (with 0.44 of a layer, against the measured 0.5), and the mean absolute error was 0.18 eV (20% of the mean size) in rev-vdW-DF2, 0.33 (37%) in r²SCAN+rVV10, 0.18 (21%) in optB88-vdW and 0.27 (30%) in RPBE. These are too few for a pass.", "A lower arrangement may exist. A fragment that is no step's reactant has seldom had such a start.", "Of 161 random states and tops on covered faces, a search twice as long from another seed found one lower by over 0.1 eV for 29 (18%), by 1.12 eV at most, and only a higher one for 25. It found one for 1 of the 2 that had none.", "In 14 random cases with no spin in the narrower cells, VASP's r²SCAN+rVV10 gave the saddles' heights over their two ends within 0.008 eV of this program's on average (1.0% of their mean size), and 0.04 eV at worst."], "outcome": "The top is a saddle that was converged on DFT's forces, with a negative curvature along its mode. DFT relaxations from its two sides gave the structures before and after it. Those could stop at 0.05 eV/Å, so either may be a shelf and no true minimum.", "top_above_the_reactants_eV": {"covered": {"rev-vdW-DF2": 2.28, "r²SCAN+rVV10": 2.33, "optB88-vdW": 2.29, "RPBE": 2.69, "range": "0.41 eV, 17% of their mean size (0.05 eV without RPBE)"}, "clean": {"rev-vdW-DF2": 1.54, "r²SCAN+rVV10": 1.51, "optB88-vdW": 1.58, "RPBE": 1.97}}, "top_above_the_products_eV": {"covered": {"rev-vdW-DF2": 1.09, "r²SCAN+rVV10": 1.08, "optB88-vdW": 1.17, "RPBE": 1.49, "range": "0.41 eV, 34% of their mean size (0.09 eV without RPBE)"}, "clean": {"rev-vdW-DF2": 0.78, "r²SCAN+rVV10": 0.75, "optB88-vdW": 0.79, "RPBE": 1.09}}, "reaction_energy_eV": {"covered": {"rev-vdW-DF2": 1.19, "r²SCAN+rVV10": 1.24, "optB88-vdW": 1.11, "RPBE": 1.2, "range": "0.13 eV, 11% of their mean size (0.13 eV without RPBE)", "signs": "agree"}, "clean": {"rev-vdW-DF2": 0.76, "r²SCAN+rVV10": 0.77, "optB88-vdW": 0.79, "RPBE": 0.88}}, "rise_of_the_top_from_the_clean_face_eV": {"rev-vdW-DF2": 2.51, "r²SCAN+rVV10": 2.54, "optB88-vdW": 2.5, "RPBE": 2.7, "range": "0.20 eV, 8% of their mean size (0.04 eV without RPBE)", "signs": "agree"}, "rates": {"about": "By transition-state theory, at kT/h over the highest in free energy of the top and the two sides, with no tunnelling, diffusion or count of equivalent paths. Where two fragments meet, a constant is per site, and is to be multiplied by both coverages. The adsorbate's atoms vibrate harmonically on a rigid slab, with imaginary modes and those under 50 cm⁻¹ raised to that, which understates the entropy of what is loosely bound. They leave out the layer's own vibrations and the entropy of its arrangements.", "°C": [200, 300, 400], "forward": {"rev-vdW-DF2_zero_point_change_to_the_top_eV": -0.17, "rev-vdW-DF2_prefactor_over_the_top_at_300_°C_per_s": "5.9e+11", "log10_rate_constant_per_s": {"rev-vdW-DF2": [-10.8, -6.8, -4.0], "r²SCAN+rVV10": [-11.2, -7.2, -4.3], "optB88-vdW": [-10.8, -6.8, -4.0], "RPBE": [-15.1, -10.4, -7.1], "range": [4.3, 3.6, 3.1], "range_without_RPBE": [0.4, 0.4, 0.3]}}, "backward": {"rev-vdW-DF2_zero_point_change_to_the_top_eV": -0.05, "rev-vdW-DF2_prefactor_over_the_top_at_300_°C_per_s": "1.4e+12", "log10_rate_constant_per_s": {"rev-vdW-DF2": [1.1, 3.0, 4.4], "r²SCAN+rVV10": [1.2, 3.1, 4.5], "optB88-vdW": [0.2, 2.3, 3.8], "RPBE": [-3.2, -0.5, 1.4], "range": [4.4, 3.6, 3.1], "range_without_RPBE": [1.0, 0.8, 0.7]}}}, "in_rev-vdW-DF2": {"apart": {"CNC(CH3)NC*": "C to 3 Rh (×2)", "CNC(CH2)NC*": "C to 1 Rh; C to 3 Rh", "H*": "H to 3 Rh"}, "along_the_path": {"before": {"eV_against_the_top_on_the_structures_mesh": -2.16, "parting_C4–H5_Å": 1.1, "bonded": "C to 3 Rh (×2)"}, "top": {"eV_against_the_top_on_the_structures_mesh": 0.0, "parting_C4–H5_Å": 1.86, "bonded": "C to 3 Rh (×2); H to 1 Rh"}, "after": {"eV_against_the_top_on_the_structures_mesh": -0.93, "parting_C4–H5_Å": 4.88, "bonded": "C to 3 Rh (×2); H to 3 Rh"}}, "at_the_top": {"bonds_to_the_slab_Å": {"C1–Rh(s)": [2.01, 2.04, 2.17], "H5–Rh(s)": [1.67], "C9–Rh(s)": [1.99, 2.08, 2.22]}, "own_bonds_Å": {"C1–N2": 1.25, "N2–C3": 1.39, "C3–C4": 1.37, "C4–H6": 1.09, "C4–H7": 1.09, "C3–N8": 1.39, "N8–C9": 1.25}, "bader_charge_e": -0.32, "bader_charges_e": {"C1": 0.5, "N2": -1.15, "C3": 0.81, "C4": -0.01, "H5": 0.01, "H6": 0.09, "H7": 0.09, "N8": -1.16, "C9": 0.49}, "work_function_eV": {"the_layer_alone": 6.58, "with_it": 6.05}, "wavenumbers_cm-1": "262i 129 131 164 317 339 357 378 452 491 515 531 546 654 689 740 783 892 929 1112 1167 1371 1518 1527 1614 3073 3179", "to_the_nearest_spectators_Å": ["C1–O(l) 2.72", "C1–O(l) 2.82", "C1–O(l) 2.95"], "structure_Å": "C1 0.00 0.00 1.27; N2 -0.30 -0.17 2.48; C3 -0.87 -1.37 2.87; C4 -2.17 -1.41 3.31; H5 -2.63 -1.34 1.51; H6 -2.62 -2.37 3.55; H7 -2.67 -0.49 3.59; N8 -0.21 -2.53 2.48; C9 0.12 -2.70 1.28; Rh(s) -1.32 0.97 -0.15; Rh(s) 0.02 -1.31 -0.26; Rh(s) 1.35 0.97 0.08; Rh(s) -2.65 -1.27 -0.16; Rh(s) 1.29 -3.57 -0.07; Rh(s) -1.29 -3.57 -0.19; O(l) 2.72 0.14 1.21; O(l) -1.33 2.48 1.10; O(l) 1.40 2.60 1.20"}}, "run_times": ["a search for a fragment's layers with the learned potential PET-MAD (84 atoms): 712 s on 16 vCPUs (AMD EPYC).", "anneals by molecular dynamics, and relaxations with a learned potential, and not DFT (74 atoms): 93 s on one shared H100.", "relaxations with a learned potential, and not DFT (74 atoms): 2 s on one shared H100.", "rev-vdW-DF2 relaxation of a slab in our DFT code, 5 runs (74 atoms): 32 to 54 s each on 16 vCPUs (AMD EPYC).", "rev-vdW-DF2 single point on a slab in our DFT code, with a search for lower electronic states, 4 runs (74 to 83 atoms): 20 to 823 s each on 16 vCPUs (AMD EPYC, Intel Xeon).", "a search for a fragment's poses with the learned potential PET-MAD (73 atoms): 440 s on 16 vCPUs (AMD EPYC).", "a search for a step's saddles with the learned potential PET-MAD, 2 runs (73 to 83 atoms): 1,411 to 1,882 s each on 16 vCPUs (Intel Xeon).", "a search for a fragment's poses among spectators with the learned potential PET-MAD (83 atoms): 302 s on 16 vCPUs (AMD EPYC).", "rev-vdW-DF2 search for a saddle and its ends in our DFT code, with the learned potential PET-MAD choosing the steps (83 atoms): 1,038 s on 16 vCPUs (AMD EPYC).", "r²SCAN+rVV10 single point on a slab in our DFT code, with a search for lower electronic states, 2 runs (74 to 83 atoms): 158 to 239 s each on 16 vCPUs (AMD EPYC, Intel Xeon).", "optB88-vdW single point on a slab in our DFT code, with a search for lower electronic states, 2 runs (74 to 83 atoms): 47 to 197 s each on 16 vCPUs (AMD EPYC, Intel Xeon).", "RPBE single point on a slab in our DFT code, with a search for lower electronic states, 2 runs (74 to 83 atoms): 31 to 58 s each on 16 vCPUs (AMD EPYC).", "rev-vdW-DF2 force constants of an adsorbate by finite differences in our DFT code, 2 runs (83 atoms): 529 to 815 s each on 16 vCPUs (AMD EPYC, Intel Xeon)."]}